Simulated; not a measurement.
{"formula": "ScGa(BO3)2", "space_group": "R-3", "property": "band gap", "method": {"name": "HSE06, without phonons or spin–orbit coupling, but for the values that name the coupling", "program": "dft"}, "notes": ["Coordinates of k are in the reciprocal axes of the conventional cell."], "structure": {"cell": {"a": 4.659, "c": 14.808}, "sites": [["Sc", "3a", 0, 0, 0], ["Ga", "3b", 0, 0, 0.5], ["B", "6c", 0, 0, 0.2442], ["O", "18f", 0.0129, 0.3018, 0.2461]], "relaxed_in": "r²SCAN", "starting_structure": "a calculated one, made by putting other elements into a structure from the Materials Project or the Crystallography Open Database and relaxing it with the learned potential PET-OMat"}, "values": {"band_gap_eV": 6.51, "gap_type": "indirect", "valence_top_at": "zone-boundary point k = (0.5, 0, 0.5)", "conduction_bottom_at": "zone-boundary point k = (0, 0.5, 1)", "least_direct_gap_eV": 6.68, "least_direct_gap_at": "zone-boundary point k = (0.5, 0, 0.5)", "band_gap_with_spin_orbit_eV": 6.51}, "ground_state": {"method": "r²SCAN", "program": "dft", "energy_above_hull_meV_per_atom": 0, "band_gap_eV": 5.04, "magnetic_order": "none"}, "notes_on_the_results": {"notes": ["Spin–orbit coupling doesn't change the gap in r²SCAN on this structure, and so is taken not to change HSE06's."], "on_the_method": {"known_error": "In our tests on 19 crystals other than halides to which it gave over 6 eV, HSE06 missed the measured gap, mostly an edge of absorption, by 0.65 eV on average, and was usually too narrow."}}, "run_times": {"this_property": ["HSE06 single point with band energies (10 atoms, 4×4×4 k-mesh, bands at 1 k-point): 11 s on 16 vCPUs (AMD EPYC).", "r²SCAN+SOC single point with band energies (10 atoms, 100 k-points, with a search for the band edges over many further k-points): 7 s on 16 vCPUs (AMD EPYC).", "Together these used 4.8 vCPU-minutes.", "Of these, the runs added for a study of the band edges with spin–orbit coupling (methods run: r²SCAN+SOC) used 1.9 vCPU-minutes.", "A calculation may also rest on runs that weren't added for it."]}}